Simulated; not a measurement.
{"formula": "Zn4Se3S", "space_group": "P-43m", "property": "phonon-limited carrier mobility", "of": {"carriers": "holes"}, "method": {"name": "Iterated Boltzmann equation with all phonons and electron–phonon matrix elements in PBEsol at the structure given, dipoles and quadrupoles included, on bands that our own script fitted to HSE06's, with spin–orbit coupling in the bands but not in the permittivities", "program": "ABINIT 10.8.3, and our DFT code for HSE06's bands", "known_error": "It leaves out defects, dopants and two-phonon scattering, and in our tests on ten mobilities it gave 0.7 to 3.2 times the measured value, and typically 1.7 times."}, "notes": ["The mobility is the ordered model's. Order can split the bands' edges, and scattering by disorder is left out, so the disordered alloy's may be several times lower.", "The permittivities are PBEsol's, with its gap widened by 1.25 eV, as much as HSE06 widens it between PBEsol's edges. 1/ε∞ − 1/ε₀, together with the polar phonons' energy, sets how strongly those of long wavelength scatter. The polar phonons that scatter most may lie below the highest. At shorter wavelengths the scattering keeps more of PBEsol's own screening.", "The remaining notes are on the crystal's structure and ground state.", "The gap in r²SCAN is typically 20 to 30% too narrow, by our tests."], "structure": {"cell": {"a": 5.597}, "sites": [["Zn", "4e", 0.2436, 0.2436, 0.2436], ["Se", "3c", 0, 0.5, 0.5], ["S", "1a", 0, 0, 0]], "relaxed_in": "r²SCAN", "starting_structure": "an ordered model of a disordered alloy, made by putting other elements into a structure from the Materials Project or the Crystallography Open Database and relaxing it with the learned potential PET-OMat"}, "values": {"drift_mobility_300K_cm2_per_V_s": 65, "weighted_mobility_300K_cm2_per_V_s": 72, "diffusion_coefficient_300K_cm2_per_s": 1.7, "momentum_relaxation_time_300K_fs": 26, "acoustic_branches_share_of_resistance_to_nearest_5_percent": 5, "conductivity_mass_300K_in_electron_masses": 0.7, "density_of_states_mass_of_all_valleys_300K_in_electron_masses": 1.1, "effective_density_of_states_300K_1e19_per_cm3": 2.8, "modelled_seebeck_coefficient_at_1e18_per_cm3_300K_microvolt_per_K": 460, "modelled_highest_power_factor_300K_microwatt_per_cm_K2": 8.9, "electronic_permittivity": 5.9, "static_permittivity": 9.0, "highest_phonon_energy_meV": 37}, "ground_state": {"method": "r²SCAN", "program": "our DFT code", "energy_above_hull_meV_per_atom": 7, "magnetic_order": "none"}, "repeats": [{"of": "full electron–phonon transport", "report": ["The mobility of holes wasn't repeated, since on this cell the second code, EPW, could outlast the time that a run is given here."]}], "notes_on_the_results": {"notes": ["The holes lie in one valley at Γ. The band nearest the gap holds 92% of the holes, and the next bands hold the rest.", "The Seebeck coefficient and the power factor are from a model with these carriers alone, in which the conductivity is a power of the energy, fitted to the Boltzmann equation's solution. The power factor is the highest within the doping that the model covers, at about 4 × 10¹⁹ per cm³. The model leaves out scattering by dopants, screening by their carriers, and phonon drag. In our tests on 19 samples of seven crystals, within the doping that it covers, the model gave 0.3 to 1.4 times the measured Seebeck coefficients, and typically 0.8 times. It gave 1.2 to 6 times four measured power factors. With a third as many wavevectors the power factor is 10% higher. On that mesh the mobility changes the other way, so the difference comes from the model's fitted exponent or the density-of-states mass.", "With PBEsol's own bands (conductivity mass 0.75 mₑ) and electronic permittivity (7.0), the mobility would be about 1.1 times as high. With a third as many wavevectors for the carriers, the mobility is 4% lower."]}, "run_times": {"this_property": ["ABINIT, PBEsol search for band valleys with its ground state (8 atoms, bands with spin–orbit coupling): 27 min on 32 vCPUs (AMD EPYC).", "ABINIT, PBEsol DFPT electron–phonon coupling with its ground state and iterative Boltzmann mobilities (8 atoms, 3×3×3 q-mesh, k-meshes up to 38×38×38 near the band edge, bands with spin–orbit coupling): 3.0 h on 60 vCPUs (AMD EPYC)."]}}